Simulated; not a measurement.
{"formula": "Cs3Pb2P7O21", "space_group": "P-1", "property": "relaxed structure and formation energy", "method": {"name": "r²SCAN", "program": "dft", "known_error": "On oxides and halides in our tests, it missed measured formation enthalpies by 0.07 eV per atom and volumes by 1% on average. Its competing phases and elements may have used any of our builds. Put on one zero, their energies agreed within 0.13 meV per atom in nine of ten, but about one magnetic run in fifty ended in another state."}, "notes": ["A learned potential took the relaxation's first steps, and DFT finished it. No distortion of lower symmetry was looked for, except any that an order of spins or orbitals brings, so the crystal may be unstable against one.", "The values with spin–orbit coupling rest on a further run, with no atom moved. All the others leave it out. In our tests on four compounds of Pb, formation energies lay 0.12 eV per atom below measured enthalpies on average without the coupling, and 0.03 below with it.", "The hull is built from a list of measured and predicted phases of these elements, in the same method. Most of those were relaxed by a learned potential and then loosely by DFT, which in a few left the potential's cell as it was.", "Without spin–orbit coupling, which lowers free atoms of Tl, Pb, Bi and Po, the cohesive energy is too high.", "A label such as Cs1 counts that element's sites, in the structure's order.", "The formation energy is relative to bcc Cs, fcc Pb, black P (measured enthalpies usually start from red P or else from white P, which lies higher) and O₂ molecules.", "Our list of phases has no other structure of this formula, so none was compared.", "The gap in r²SCAN is typically 20 to 30% too narrow, by our tests.", "With spin–orbit coupling a gap in r²SCAN is usually too narrow, so it needn't be nearer the real one than the gap without."], "caution": "Some of these results are doubtful; see the notes after them.", "structure": {"cell": {"a": 6.805, "b": 7.916, "c": 22.226, "alpha": 86.49, "beta": 83.11, "gamma": 65.88}, "sites": [["Cs", "2i", 0.128, 0.3144, 0.2355], ["Cs", "2i", 0.2475, 0.7902, 0.8881], ["Cs", "2i", 0.3011, 0.8021, 0.4211], ["Pb", "2i", 0.3937, 0.8302, 0.1146], ["Pb", "2i", 0.4145, 0.8109, 0.6244], ["P", "2i", 0.0135, 0.338, 0.9342], ["P", "2i", 0.0396, 0.5955, 0.5887], ["P", "2i", 0.0453, 0.8786, 0.2659], ["P", "2i", 0.195, 0.2549, 0.5177], ["P", "2i", 0.2745, 0.2723, 0.038], ["P", "2i", 0.3628, 0.1517, 0.7462], ["P", "2i", 0.4663, 0.5593, 0.2493], ["O", "2i", -0.0011, 0.2986, 0.4762], ["O", "2i", 0.0466, -0.0008, 0.6806], ["O", "2i", 0.0452, 0.8057, 0.0888], ["O", "2i", 0.0666, 0.3892, 0.5742], ["O", "2i", 0.0862, 0.269, 0.0016], ["O", "2i", 0.1061, 0.9574, 0.2077], ["O", "2i", 0.1049, 0.2255, 0.7461], ["O", "2i", 0.1599, 0.3226, 0.3687], ["O", "2i", 0.1747, 0.3989, 0.8995], ["O", "2i", 0.2122, 0.4885, 0.0484], ["O", "2i", 0.2485, 0.0628, 0.5411], ["O", "2i", 0.2497, 0.5879, 0.6045], ["O", "2i", 0.2492, 0.183, 0.0981], ["O", "2i", 0.2501, 0.7002, 0.2871], ["O", "2i", 0.3618, 0.3131, 0.4855], ["O", "2i", 0.3622, 0.3569, 0.7416], ["O", "2i", 0.43, 0.564, 0.1841], ["O", "2i", 0.4313, 0.0624, 0.8055], ["O", "2i", 0.461, 0.6252, 0.7204], ["O", "2i", 0.4764, 0.0496, 0.6895], ["O", "2i", 0.4901, 0.2018, 0.0021]], "relaxed_in": "r²SCAN", "before_relaxation": {"source": "a measured one from the Crystallography Open Database", "space_group": "P-1", "cell": {"a": 6.808, "b": 7.875, "c": 22.12, "alpha": 86.23, "beta": 83.04, "gamma": 66.02}, "sites": [["Cs", "2i", 0.1209, 0.3188, 0.2348], ["Cs", "2i", 0.2475, 0.7899, 0.8886], ["Cs", "2i", 0.3026, 0.7937, 0.421], ["Pb", "2i", 0.393, 0.8319, 0.1147], ["Pb", "2i", 0.412, 0.8136, 0.6245], ["P", "2i", 0.0136, 0.336, 0.9345], ["P", "2i", 0.0367, 0.597, 0.5885], ["P", "2i", 0.0442, 0.8771, 0.2651], ["P", "2i", 0.1966, 0.2555, 0.5177], ["P", "2i", 0.2748, 0.2742, 0.0376], ["P", "2i", 0.3646, 0.1503, 0.7459], ["P", "2i", 0.4646, 0.5593, 0.2488], ["O", "2i", 0.006, 0.297, 0.4769], ["O", "2i", 0.047, 0, 0.6801], ["O", "2i", 0.053, 0.805, 0.0877], ["O", "2i", 0.067, 0.391, 0.5735], ["O", "2i", 0.092, 0.265, 0.0015], ["O", "2i", 0.1, 0.955, 0.2077], ["O", "2i", 0.109, 0.224, 0.746], ["O", "2i", 0.158, 0.325, 0.3684], ["O", "2i", 0.167, 0.398, 0.8974], ["O", "2i", 0.208, 0.491, 0.046], ["O", "2i", 0.242, 0.063, 0.5414], ["O", "2i", 0.243, 0.591, 0.6042], ["O", "2i", 0.248, 0.185, 0.0978], ["O", "2i", 0.25, 0.698, 0.286], ["O", "2i", 0.367, 0.314, 0.4859], ["O", "2i", 0.367, 0.355, 0.7419], ["O", "2i", 0.43, 0.563, 0.1842], ["O", "2i", 0.434, 0.057, 0.8039], ["O", "2i", 0.466, 0.624, 0.7204], ["O", "2i", 0.475, 0.051, 0.6888], ["O", "2i", 0.491, 0.206, 0.0021]]}}, "values": {"formation_energy_eV_per_atom": -2.312, "energy_above_hull_meV_per_atom": 0, "cohesive_energy_eV_per_atom": 5.07, "band_gap_eV": 5.55, "gap_is_direct": true, "least_direct_gap_eV": 5.55, "density_g_per_cm3": 4.18, "volume_Å3_per_atom": 16.44, "magnetic_order": "none", "formation_energy_with_spin_orbit_eV_per_atom": -2.288, "band_gap_with_spin_orbit_eV": 4.79, "least_direct_gap_with_spin_orbit_eV": 4.79, "dimensions_of_bonding": 3, "is_polar": false, "nearest_neighbours_Å": {"P–O": 1.48, "Pb–O": 2.48, "Cs–O": 3.0}, "neighbours": {"Cs1": "13 O at 3.00 to 3.90 Å [1 more O at 4.05 Å]", "Cs2": "9 O at 3.03 to 3.57 Å [2 more O at 3.82 to 3.93 Å]", "Cs3": "15 O at 3.10 to 4.02 Å [2 more O at 4.35 to 4.42 Å]", "Pb1 and Pb2": "7 O at 2.48 to 2.74 Å", "P1, P2, P3, P4, P5, P6 and P7": "4 O at 1.48 to 1.63 Å", "O1": "2 P at 1.62 Å (129° apart) and 2 Cs at 3.16 and 3.82 Å", "O2, O6, O17 and O18": "1 P at 1.49 Å, 1 Pb at 2.48 to 2.61 Å (P–O–Pb 124 to 139°) and 2 Cs at 3.00 to 3.52 Å", "O3, O8, O12 and O21": "1 P at 1.49 Å, 1 Pb at 2.53 to 2.67 Å (P–O–Pb 132 to 138°) and 1 Cs at 3.00 to 3.36 Å", "O4, O5, O7, O14 and O16": "2 P at 1.60 to 1.63 Å (131 to 135° apart) and 1 Cs at 3.23 to 3.40 Å", "O9, O15 and O20": "1 P at 1.49 Å, 1 Pb at 2.64 to 2.74 Å (P–O–Pb 121 to 134°) and 2 Cs (1 at 3.10 to 3.32 and 1 at 3.53 to 3.92 Å)", "O10": "2 P at 1.61 Å (133° apart)", "O11": "1 P at 1.49 Å, 1 Pb at 2.62 Å (P–O–Pb 148°) and 2 Cs at 3.37 and 3.45 Å", "O13": "1 P at 1.50 Å, 1 Pb at 2.57 Å (P–O–Pb 123°) and 3 Cs (1 at 3.19, 1 at 3.28 and 1 at 3.57 Å)", "O19": "1 P at 1.48 Å, 1 Pb at 2.49 Å (P–O–Pb 149°) and 3 Cs (1 at 3.29, 1 at 3.85 and 1 at 3.93 Å)"}, "shortest_distances_of_other_pairs_Å": {"Cs–P": 3.61}, "lowest_mixture_of_other_formulas": [{"formula": "PbP2O6", "space_group": "P2_1/c", "share_of_atoms": 0.545, "formation_energy_eV_per_atom": -2.188, "structure_is_from": "the Materials Project"}, {"formula": "CsPO3", "space_group": "P2_1/c", "share_of_atoms": 0.455, "formation_energy_eV_per_atom": -2.452, "structure_is_from": "the Materials Project"}], "energy_above_that_mixture_meV_per_atom": -4}, "measured": ["Measured at an unlisted temperature: a = 6.808 Å, b = 7.875 Å, c = 22.120 Å, α = 86.23°, β = 83.04° and γ = 66.02° (Averbuch-Pouchot, Zeitschrift für anorganische und allgemeine Chemie, 1985; COD 1008304). The relaxed volume is 0.9% larger. In the measured cell, the relaxed fractional coordinates put every atom within 0.08 Å of its measured place.", "Measured: volume 16.29 Å³/atom (diffraction)."], "notes_on_the_results": {"notes": ["Through its 7 O, each Pb shares corners with 7 P. Through its 4 O, each P shares corners with 2 Pb and 2 P (P–O–P 129 to 135°). That count leaves out Cs.", "The relaxed crystal is itself among the listed phases, one from the Materials Project, and the Materials Project or the COD lists a sample in its space group.", "No moments survive from a start with parallel spins.", "The band gap is direct, at a point near k = (0.37, 0.36, 0.64). Here k is in the reciprocal axes of the conventional cell.", "Its band edges weren't searched for again with spin–orbit coupling, so its gap with that may be too wide."]}, "run_times": {"relaxation_and_ground_state": ["The learned potential PET-MAD, first guess at the structure, which DFT may not use (66 atoms): 38 s on 4 vCPUs (AMD EPYC).", "r²SCAN single point, 3 runs (66 atoms): from 10 s (9 k-points) to 46 s (50 k-points) on 16 vCPUs (AMD EPYC), summing to 80 s.", "r²SCAN relaxation (66 atoms, 12 k-points, 8 steps): 35 s on 16 vCPUs (AMD EPYC).", "r²SCAN single point with band energies, 4 runs (66 atoms, 12 k-points): from 26 s (bands at 30 k-points) to 56 s (bands at 69 k-points) on 16 vCPUs (AMD EPYC), summing to 2.8 min.", "r²SCAN+SOC single point with band energies (66 atoms, 9 k-points, bands at 16 k-points): 2.0 min on 16 vCPUs (AMD EPYC).", "Together these used 1.8 vCPU-hours."]}}